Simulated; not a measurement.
{"formula": "NiFe2Se4", "space_group": "C2/m", "property": "altermagnetism and spin splitting", "method": {"name": "r²SCAN", "program": "dft", "known_error": "Its classing of a given order agreed with a second analysis for all 137 antiferromagnets in our tests, so it is as sure as the calculated order and structure."}, "notes": ["In the calculated order, spins are opposed in all of the Fe–Ni pairs at 2.87 Å and in all of the Fe–Fe pairs at 3.17 Å. The real crystal's pattern can be another.", "The remaining notes are on the crystal's structure and ground state.", "A non-collinear magnetic order, of which none was calculated, may be lower.", "Without a U, r²SCAN can turn an insulating sulfide or selenide with moments into a metal, as r²SCAN did GaV₄S₈ in our tests, though most such metals had no gap in HSE06 either.", "r²SCAN can give a metal moments that are too large, or that the real one lacks, and can choose the wrong order."], "caution": "The crystal's structure or ground state is in some doubt; see the notes after the results.", "structure": {"cell": {"a": 12.761, "b": 3.584, "c": 6.346, "beta": 118.26}, "sites": [["Ni", "2a", 0, 0, 0], ["Fe", "4i", 0.2533, 0, 0.297], ["Se", "4i", 0.1098, 0, 0.4426], ["Se", "4i", 0.3659, 0, 0.0215]], "relaxed_in": "r²SCAN", "starting_structure": "a calculated one from the Materials Cloud three-dimensional crystals database, as copied in the data set Massive Atomic Diversity"}, "values": {"is_altermagnet": false, "largest_spin_moment_within_a_sphere_μB": 3.35}, "ground_state": {"method": "r²SCAN", "program": "dft", "energy_above_hull_meV_per_atom": 100, "magnetic_order": "antiferromagnetic"}, "notes_on_the_results": {"notes": ["It isn't an altermagnet, since a translation takes one spin's atoms to the other's, which makes the two spins' bands the same at every k-point. None of the orders that were searched is one.", "The remaining notes are on the crystal's structure and ground state.", "Another structure of this formula, one from the Materials Project in space group Cm, lies 16 meV per atom below the crystal.", "Against the structure on which the magnetic orders were first compared, the lowest one's relaxation strains the crystal by up to 2.0% and shifts atoms by up to 0.07 Å."]}}